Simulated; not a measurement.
{"formula": "La2NiPtO6", "space_group": "C2/m", "property": "electronic permittivity and Born charges", "method": {"name": "HSE06 perturbation theory, with the ions held, on the structure from r²SCAN+U (U = 2.4 eV on Ni), in its magnetic order", "program": "dft", "known_error": "In our tests of HSE06 on 15 magnetic insulators, beside four in which it gave no value or didn't finish, the electronic permittivity was typically 6% from the measured one, and no crystal's mean error was much over 10%, except in two compounds of Eu, whose values were 20 and 51% too high."}, "notes": ["The indices and the reflectance, at normal incidence, hold well below the gap and above the vibrations, and the polarisability is by Clausius and Mossotti's relation. A single permittivity is a mean over directions, and the single index and the reflectance follow from the mean electronic permittivity. The principal indices are listed lowest first, and the birefringence is their spread.", "Tensors have x along a and y in the plane of a and b, and a Born tensor is that of the atom at its site's listed position, with a row for each direction of the field. An element's sites are numbered in the structure's order.", "The structure's stability wasn't tested in HSE06.", "The values leave out spin–orbit coupling.", "The remaining notes are on the crystal's structure and ground state.", "In our tests on oxides of divalent Mn or Ni, the gap in r²SCAN with a U was mostly too narrow, by up to 1.8 eV.", "r²SCAN+U can choose the wrong magnetic order, or give one to a crystal that really has none."], "values": {"electronic_permittivity": 5.38, "refractive_index": 2.32, "principal_refractive_indices": [2.297, 2.298, 2.361], "birefringence": 0.064, "reflectance_below_the_gap": 0.158, "electronic_polarisability_Å3_per_formula_unit": 17.6, "electronic_permittivity_tensor": [[5.31, 0, -0.09], [0, 5.28, 0], [-0.09, 0, 5.55]], "born_charges_e": [{"site": "La", "mean": 4.28, "tensor": [[4.16, 0, -0.58], [0, 4.24, 0], [-0.13, 0, 4.44]]}, {"site": "Ni", "mean": 2.54, "tensor": [[2.6, 0, 0.32], [0, 2.54, 0], [-0.52, 0, 2.48]]}, {"site": "Pt", "mean": 2.75, "tensor": [[2.65, 0, -0.13], [0, 2.55, 0], [0.19, 0, 3.05]]}, {"site": "O1", "mean": -2.32, "tensor": [[-3.12, 0, -0.13], [0, -1.7, 0], [-0.3, 0, -2.15]]}, {"site": "O2", "mean": -2.3, "tensor": [[-1.83, -0.11, 0.31], [-0.07, -2.54, 0.57], [0.29, 0.52, -2.53]]}]}, "structure": {"cell": {"a": 9.738, "b": 5.524, "c": 5.674, "beta": 125.54}, "sites": [["La", "4i", 0.2502, 0, 0.7606], ["Ni", "2a", 0, 0, 0], ["Pt", "2d", 0, 0.5, 0.5], ["O", "4i", 0.2525, 0, 0.3444], ["O", "8j", 0.0545, 0.2513, 0.803]], "relaxed_in": "r²SCAN+U (U = 2.4 eV on Ni)", "starting_structure": "a calculated one from the Open Quantum Materials Database"}, "ground_state": {"method": "r²SCAN+U", "program": "dft", "energy_above_hull_meV_per_atom": 12, "magnetic_order": "antiferromagnetic"}, "notes_on_the_results": {"notes": ["The remaining notes are on the crystal's structure and ground state.", "The crystal lies 12 meV per atom above another structure of this formula, one built by analogy with a form of Pr₂NiPtO₆, in space group P2_1/c."]}, "run_times": {"this_property": ["HSE06 single point (20 atoms, 24 k-points, spin-polarised): 88 s on 16 vCPUs (Intel Xeon).", "HSE06 DFPT permittivity and Born charges with their ground state (20 atoms, 24 k-points, further k-points of its own for the field's response, spin-polarised): 9.8 min on 32 vCPUs (Intel Xeon).", "Together these used 5.6 vCPU-hours."]}}